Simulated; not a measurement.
{"formula": "CaBi4S7", "space_group": "Cm", "property": "refractive index and optical absorption", "method": {"name": "r²SCAN+rVV10 by independent particles, moved to HSE06's gap, without excitons, local fields, phonons or spin–orbit coupling", "program": "dft", "known_error": "In our test on PbTe, whose gap spin–orbit coupling nearly closes, this method falsely made it a solar cell of 28% efficiency."}, "notes": ["If p, d or f levels of Bi form a band edge, spin–orbit coupling mixes them, which can brighten a weak or forbidden transition, though not one that parity forbids, and can shrink the spread between polarisations.", "The onsets share the error of HSE06's gap. In our tests on 56 compounds of Tl, Pb or Bi, HSE06 without spin–orbit coupling missed the measured gap by 0.5 eV on average, and was usually too wide.", "Coordinates of k are in the reciprocal axes of the conventional cell.", "The remaining notes are on the crystal's structure and ground state.", "Without spin–orbit coupling, the gap in r²SCAN+rVV10 of a compound of Pb, Bi or Po can be far wider than the real one, as it is in PbTe and Bi₂Te₃.", "With spin–orbit coupling a gap in r²SCAN+rVV10 is usually too narrow, so it needn't be nearer the real one than the gap without."], "caution": "Some of these results are doubtful; see the notes after them.", "structure": {"cell": {"a": 13.419, "b": 3.987, "c": 11.855, "beta": 104.1}, "sites": [["Ca", "2a", 0, 0, 0], ["Bi", "2a", 0.1259, 0, 0.4453], ["Bi", "2a", 0.2505, 0, 0.8616], ["Bi", "2a", 0.425, 0, 0.5844], ["Bi", "2a", 0.767, 0, 0.1867], ["S", "2a", 0.0703, 0, 0.656], ["S", "2a", 0.1399, 0, 0.2152], ["S", "2a", 0.3804, 0, 0.072], ["S", "2a", 0.4801, 0, 0.3836], ["S", "2a", 0.6421, 0, 0.9705], ["S", "2a", 0.7868, 0, 0.4591], ["S", "2a", 0.8569, 0, 0.7868]], "relaxed_in": "r²SCAN+rVV10", "starting_structure": "a calculated one from the Alexandria database"}, "values": {"refractive_index_at_long_wavelengths": 3.18, "electronic_permittivity": 10.1, "refractive_index_at_589_nm": 3.79, "refractive_index_at_589_nm_by_polarisation": {"at 38° from c": 3.52, "at 24° from a": 3.75, "along b": 4.07}, "birefringence_at_long_wavelengths": 0.259, "birefringence_at_589_nm": 0.544, "abbe_number": null, "onset_of_direct_absorption_at_1_per_μm_eV": 1.88, "onset_above_band_gap_eV": 0.16, "onset_of_direct_absorption_at_10_per_μm_eV": 2.44, "direct_absorption_at_589_nm_per_μm": 1.4, "efficiency_of_an_ideal_solar_cell_0.5_μm_thick_by_direct_absorption_percent": 22.2}, "ground_state": {"method": "r²SCAN+rVV10", "program": "dft", "energy_above_hull_meV_per_atom": 24, "magnetic_order": "none"}, "notes_on_the_results": {"notes": ["Spin–orbit coupling takes much of HSE06's gap, so this spectrum, which lacks it, may be far from the real one.", "Every transition is moved up by 0.34 eV, which makes the least direct gap 1.72 eV, as in HSE06. That is also its band gap.", "The transition across r²SCAN+rVV10's least direct gap, at the zone-boundary point k = (1, 0, −0.5), is weak: its Kane energy 2|p|²/m is 0.77 eV, as a mean over polarisations. The first transition at that point whose mean Kane energy is 1 eV or more lies 0.86 eV higher.", "Some polarisation reaches 1 per μm at 1.77 eV, and at 2.21 eV all of them do, a spread of 0.45 eV. The first polarisation lies nearly perpendicular to the bc plane and the last nearly perpendicular to the ab plane, 85° apart.", "Up to 9 eV, the mean ε₂, smoothed, has a peak of 18 at 3.6 eV.", "Light of 589 nm lies above the direct gap, so the index there is the real part of a complex one, which we haven't tested and which can change fast with the wavelength. The mean index rises by 0.4821 from 656 to 486 nm, for an Abbe number of 5.8, which doesn't count, since the crystal absorbs at or near those wavelengths.", "Sunlight (AM1.5G) offers 22.1 mA/cm² above the band gap of 1.71 eV, of which a film 500 nm thick on a mirror, with no reflection at its front, absorbs 17.1. With only the radiative loss of a perfect absorber with that gap, a film's efficiency would be 22.2%.", "Spin–orbit coupling, which is left out, narrows the least direct gap by 0.66 eV, and may move the onsets by as much. The absorption at 589 nm could then be much stronger. A solar cell's efficiency could be far from this one."]}, "run_times": {"this_property": ["HSE06 single point with band energies (12 atoms, 60 k-points, bands at 4 k-points): 41 s on 16 vCPUs (AMD EPYC).", "r²SCAN+rVV10 single point with independent-particle optics, 2 runs (12 atoms, 80 k-points): 60 s (1 k-point for the optics, 24 empty bands) and 12 min (61 empty bands) on 4 vCPUs (AMD EPYC).", "Together these used 62 vCPU-minutes."]}}